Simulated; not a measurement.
{"material": "bilayer CoNiS₄", "family": "van der Waals bilayers", "design": {"layer": "CoNiS4"}, "joint": "bilayer CoNiS₄", "method": "Two layers in vacuum, at 0 K, with their atoms and lattice relaxed in r²SCAN+rVV10 (PAW, 500 eV, and 700 eV for the lattice). They are also pressed up to 1.2 Å closer and relaxed again, and the lower minimum is kept. Stiffnesses are those between the layers' centres of mass, with each plane of atoms free to move as a whole, and that for shear is the mean of two directions. The parted layers keep the joint's lattice. Where a crystal has two unlike gaps that alternate, only one is calculated. Band gaps are found on a k-mesh, where any spin–orbit shift is r²SCAN's, and any shift to HSE06 is interpolated from a mesh that may be coarser. Energies and forces have no spin–orbit coupling or dipole correction. No other stacking, magnetic order or charge-density wave is sought.", "check_against_measurements": {"summary": "Against the shear modes of few-layer graphene, hBN and 18 stacks of chalcogenides, measured by Raman scattering or pump and probe, the mean shear stiffness was 38% off in a change between two of them, and it met the check's bar only without Bi₂Te₃ (Zhao et al., 2014), which had been set aside beforehand. It was too low in every case, and by 26 to 62% in the tellurides, among them MnBi₂Te₄ (Bartram et al., 2022), the only magnet or ternary, and one crystal's softer direction was threefold off (Froehlicher et al., 2017). Against breathing modes the normal stiffness was too low in 17 of 20 crystals, and most of its error is from Bi₂Te₃ and MnBi₂Te₄, whose measurements others contradict. The gap was 0.15 Å wider on average than 26 bulk crystals' (Crystallography Open Database), or 0.08 Å without the four whose outermost atoms are pnictogens. The work of separation missed its bar, and at 0.19 J/m² off in a change did no better than predicting none.", "properties": {"shear stiffness": {"bar": "met", "least_change_taken_as_resolved": "40%"}, "normal stiffness": {"bar": "missed, with an error in a change of 76% on all 20 crystals, against a bar of 28%, and 104% for predicting no change", "least_change_taken_as_resolved": "80%"}, "gap between the layers": {"bar": "missed, with an error in a change of 0.33 Å, against a bar of 0.15, and 0.64 for predicting no change", "least_change_taken_as_resolved": "0.35 Å"}}, "failed": {"work of separation": "an error in a change of 0.19 J/m², against a bar of 0.10 and 0.19 for predicting no change"}}, "start": "The layers began as they lie in a library's structure of the crystal, which a learned potential had relaxed. The library doesn't list that structure as measured. Their gap began at 2.40 Å. Once relaxed, they were pressed 1.0 Å closer and relaxed again, which led to a minimum 0.048 J/m² lower than the first, whose gap was 2.37 Å. The results are the lower one's.", "spins": "The spins began parallel. The cell's moment is 0.00 μB.", "k_mesh": [16, 9], "values": {"normal_stiffness_GPa_per_nm": 239.3, "breathing_mode_per_cm": 80.4, "breathing_mode_share_of_rigid_motion": 0.98, "shear_stiffness_GPa_per_nm": 50.5, "shear_modes_per_cm": [28.1, 43.0], "gap_between_outermost_nuclei_angstrom": 2.221, "nearest_atoms": "S–S", "nearest_distance_angstrom": 2.33, "work_of_separation_J_per_m2": 0.934, "rigid_pull_angstrom_and_J_per_m2": [[-0.3585, 0.3365], [-0.1785, 0.058], [0.0015, 0.0], [0.1815, 0.0343], [0.3615, 0.1133], [0.5415, 0.2106], [0.7215, 0.3105], [0.9015, 0.4082], [1.0815, 0.5007]], "one_layer_as_it_lies_in_the_joint": {"method": "r²SCAN+rVV10 without spin–orbit coupling", "band_gap_eV": 0}, "bilayer": {"method": "r²SCAN+rVV10 without spin–orbit coupling", "band_gap_eV": 0}}, "structure_before_relaxing": {"lattice_angstrom": [[3.3779, 0.0, 0.0], [0.0, 5.8667, 0.0], [0.0, 0.0, 21.6]], "symbols": ["Co", "S", "S", "S", "S", "Ni", "Co", "S", "S", "S", "S", "Ni"], "positions_angstrom": [[0.0, 0.0, 8.46], [0.0, 1.927, 7.358], [1.689, 0.946, 9.6], [0.0, 3.94, 9.563], [1.689, 4.921, 7.321], [1.689, 2.933, 8.46], [0.0, 0.044, 13.14], [0.0, 1.971, 12.037], [1.689, 0.99, 14.279], [0.0, 3.984, 14.242], [1.689, 4.965, 12.0], [1.689, 2.978, 13.14]], "layer": [0, 0, 0, 0, 0, 0, 1, 1, 1, 1, 1, 1]}, "structure": {"lattice_angstrom": [[3.3067, 0.0, 0.0], [0.0, 5.8905, 0.0], [0.0, 0.0, 21.6]], "symbols": ["Co", "S", "S", "S", "S", "Ni", "Co", "S", "S", "S", "S", "Ni"], "positions_angstrom": [[0.0, -0.58, 8.535], [0.0, 1.33, 7.339], [1.653, 0.369, 9.689], [0.0, 3.353, 9.548], [1.653, 4.354, 7.346], [1.653, 2.368, 8.462], [0.0, 0.624, 13.064], [0.0, 2.582, 12.051], [1.653, 1.581, 14.253], [0.0, 4.605, 14.259], [1.653, 5.566, 11.91], [1.653, 3.567, 13.136]], "layer": [0, 0, 0, 0, 0, 0, 1, 1, 1, 1, 1, 1]}, "run_times": ["r²SCAN+rVV10 relaxation of the lattice in the DFT code, 2 runs (12 atoms): 212 to 567 s each on 16 vCPUs (AMD EPYC).", "r²SCAN+rVV10 relaxation (12 atoms): 31 s on 16 vCPUs (Intel Xeon).", "a step, with no result, 2 runs: 162 to 305 s each on 16 vCPUs (Intel Xeon).", "r²SCAN+rVV10 relaxation of the lattice in the DFT code, 2 runs (12 atoms): 718 to 1,081 s each on 16 vCPUs (AMD EPYC, Intel Xeon).", "r²SCAN+rVV10 relaxation, 3 runs (6 to 12 atoms): 51 to 367 s each on 16 vCPUs (AMD EPYC, Intel Xeon).", "r²SCAN+rVV10 single points, 29 runs (12 atoms): 72 to 500 s each on 16 vCPUs (AMD EPYC, Intel Xeon).", "r²SCAN+rVV10 band edges, 2 runs (6 to 12 atoms): 63 to 152 s each on 16 vCPUs (AMD EPYC, Intel Xeon).", "r²SCAN+rVV10 single points, 11 runs (12 atoms): 46 to 116 s each on 16 vCPUs (AMD EPYC, Intel Xeon)."]}